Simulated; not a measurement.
{"formula": "PdB2S4O16", "space_group": "P-1", "property": "lattice thermal conductivity", "of": {"temperature_K": 300}, "method": {"name": "the phonons' Boltzmann equation by relaxation times, with three-phonon and isotope scattering, and wave-like tunnelling between branches, on forces from r²SCAN+rVV10", "program": "The DFT code and phono3py 4.13, with our own scripts for the force constants", "known_error": "In our tests near 300 K, some in PBEsol, crystals that were too anharmonic for this method or had imaginary modes came out at 0.3 to 4 times the measured value."}, "notes": ["The crystal is taken as perfectly ordered, and any mixing of its elements on one kind of site, as in a solid solution, would usually lower the conductivity, and greatly if their masses differ widely.", "An element's sites are numbered in the order in which the structure lists them.", "Wavevectors q are in the reciprocal axes of the conventional cell.", "The remaining notes are on the crystal's structure and ground state.", "In our tests on compounds of Rh, Ir, Pd, Pt or Au with oxygen or a halogen, the gap in r²SCAN+rVV10 was typically 30 to 50% narrower than HSE06's, which may itself be too wide."], "caution": "Some of these results are doubtful; see the notes after them.", "structure": {"cell": {"a": 5.294, "b": 7.163, "c": 7.909, "alpha": 73.63, "beta": 78.81, "gamma": 92.91}, "sites": [["Pd", "1a", 0, 0, 0], ["B", "2i", 0.1022, 0.2787, 0.4781], ["S", "2i", 0.0754, 0.4266, 0.7605], ["S", "2i", 0.2669, 1.0117, 0.3128], ["O", "2i", 0.0639, 0.0832, 0.2145], ["O", "2i", 0.1158, 0.4369, 0.3119], ["O", "2i", 0.1074, 0.7366, 0.109], ["O", "2i", 0.168, 0.8069, 0.4468], ["O", "2i", 0.2147, 0.3568, 0.6038], ["O", "2i", 0.2818, 0.1398, 0.4364], ["O", "2i", 0.2648, 0.5151, 0.8257], ["O", "2i", 0.5152, 1.0035, 0.2128]], "relaxed_in": "r²SCAN+rVV10", "starting_structure": "a guess, made by putting other elements into another crystal's structure, and relaxing or resizing it with learned potentials"}, "values": {"conductivity_W_per_m_K": null}, "ground_state": {"method": "r²SCAN+rVV10", "program": "dft", "energy_above_hull_meV_per_atom": 6, "magnetic_order": "none"}, "notes_on_the_results": {"notes": ["The conductivity isn't settled, since the fitted force constants give imaginary phonons, among them one of 12i cm⁻¹ at q = (1/4, 0, 0) (in the Brillouin zone of P-1), moving the atoms mostly along b, with 50% of its kinetic energy on O, 25% on S (12% on S1 and 12% on S2) and 21% on Pd, so the crystal may be unstable at 0 K in this method, though the error from the fit or the k-points can be as large in a soft mode.", "With the imaginary modes simply left out, phono3py gives 1.7 W/(m K) at 300 K, as a mean over directions, with principal values from 0.65 to 2.5. That is by relaxation times and tunnelling, and without four-phonon scattering. It may be far off, and counts as no value. In our test in DFT, five real crystals with modes of up to 110i cm⁻¹ came out at 0.3 to 1.9 times their measured conductivities.", "In its harmonic spectrum, by frozen waves, a mode at Γ or on the zone's boundary is too soft, beside the calculation's noise, to be sure of its frequency or that it's real."]}, "run_times": {"this_property": ["Drawing of randomly displaced supercells: 4 s on 4 vCPUs (AMD EPYC).", "r²SCAN+rVV10 single point, 146 runs: from 8 s (69 atoms, 2×2×2 k-mesh) to 34 s (115 atoms, 12 k-points) on 16 vCPUs (AMD EPYC), summing to 38 min.", "r²SCAN DFPT permittivity and Born charges with their ground state (23 atoms, 60 k-points, further k-points of its own for the field's response): 21 s on 16 vCPUs (AMD EPYC).", "phono3py, harmonic phonons, after a fit of force constants to given forces (23 atoms, 315 q-points): 13 min on 16 vCPUs (AMD EPYC).", "phono3py, phonon Boltzmann transport by relaxation times with three-phonon scattering, after a fit of force constants to given forces (23 atoms, 315 q-points): 21 min on 16 vCPUs (AMD EPYC).", "Together these used 19 vCPU-hours."]}}